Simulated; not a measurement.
{"formula": "Na2In2SiS6", "space_group": "Cc", "property": "the band gap in LAK, TASK, mTASK or HLE17, semilocal stand-ins for a hybrid", "method": {"name": "a meta-GGA made for gaps, starting from the crystal as relaxed in r²SCAN", "program": "VASP 6.6.1", "settings": {"functional": "mTASK"}, "run_in": "mTASK", "in_general": "Each meta-GGA is self-consistent on the ground state's structure and magnetic order, without spin–orbit coupling. Against measured gaps, our mean signed errors for s–p semiconductors and for insulators over 4.5 eV were: TASK +0.1 and −0.5 eV, mTASK +0.4 and +0.5, LAK −0.2 and −2.4, HLE17 −0.3 and −1.7, and r²SCAN −0.6 and −2.5. All were low for oxides with empty d shells, and TASK averaged −0.7 in oxides and fluorides. VASP gives the levels, and our own scripts find the band edges. Any check in GPAW calls Libxc through a wrapper of our own for LAK and HLE17, and makes some of its PAW files afresh."}, "structure": {"cell": {"a": 12.023, "b": 7.901, "c": 12.318, "beta": 108.26}, "sites": [["Na", "4a", 0, 0.0718, 0], ["Na", "4a", 0.2199, 0.2915, 0.6811], ["In", "4a", 0.0433, 0.4116, 0.3175], ["In", "4a", 0.3606, 0.0524, 0.0157], ["Si", "4a", 0.2978, 0.2176, 0.2592], ["S", "4a", 0.0235, 0.279, 0.4901], ["S", "4a", 0.2235, 0.0071, 0.3188], ["S", "4a", 0.2243, 0.2354, 0.079], ["S", "4a", 0.256, 0.4432, 0.3359], ["S", "4a", 0.421, 0.2045, 0.6333], ["S", "4a", 0.4841, 0.2181, 0.3083]], "relaxed_in": "r²SCAN", "starting_structure": "a measured one from the Crystallography Open Database"}, "values": {"band_gap_in_mTASK_in_eV": 4.38, "excess_of_the_least_direct_gap_over_the_band_gap_in_mTASK_in_eV": 0}, "notes_on_the_results": {"notes": ["Band gap in mTASK, by VASP, on the structure that r²SCAN gave: 4.38 eV, direct, at Γ.", "Band gap in r²SCAN itself, by our DFT code in the ground state: 2.85 eV, direct, at Γ."]}, "run_times": {"this_calculation": ["VASP, mTASK ground state and band-edge search (22 atoms, 24 k-points): 32 min on 16 vCPUs (Intel Xeon)."]}}